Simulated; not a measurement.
{"formula": "CaAl2Si3O10", "space_group": "Cc", "property": "Bader charges", "method": {"name": "r²SCAN, with Bader's analysis of the density", "program": "our DFT code", "known_error": "In our tests on over 100 crystals, our DFT code's and VASP's mean charges of an element differed by 0.01 e in the median, and by about 0.3 e at most, in perchlorates, where our DFT code's match a calculation with all the electrons."}, "notes": ["A Bader charge is not an oxidation state: in a salt it's usually smaller, and in an alloy it also counts how the atoms share the space.", "Our own script averages the atoms' charges, and gives any maximum of the density on a bond between two like atoms of a non-metal or metalloid to those atoms.", "The remaining notes are on the crystal's structure and ground state.", "The gap in r²SCAN is typically 20 to 30% too narrow, by our tests."], "structure": {"cell": {"a": 6.537, "b": 16.21, "c": 8.981, "beta": 106.39}, "sites": [["Ca", "4a", 0, 0.1147, 0], ["Al", "4a", 0.0192, 0.4001, 0.3693], ["Al", "4a", 0.371, 0.151, 0.4375], ["Si", "4a", 0.0735, 0.1129, 0.6615], ["Si", "4a", 0.191, 0.4884, 0.1134], ["Si", "4a", 0.1971, 0.2657, 0.1932], ["O", "4a", 0.028, 0.4359, 0.981], ["O", "4a", 0.0323, 0.2621, 0.0202], ["O", "4a", 0.1007, 0.3037, 0.3236], ["O", "4a", 0.1616, 0.4146, 0.5656], ["O", "4a", 0.1775, 0.1408, 0.5326], ["O", "4a", 0.1761, 0.463, 0.2827], ["O", "4a", 0.2411, 0.0949, 0.8323], ["O", "4a", 0.2567, 0.1691, 0.2361], ["O", "4a", 0.4097, 0.3203, 0.1995], ["O", "4a", 0.4429, 0.4744, 0.1106]], "relaxed_in": "r²SCAN", "starting_structure": "a calculated one from the Open Quantum Materials Database"}, "values": {"mean_charges_e": {"Ca": 1.69, "Al": 2.58, "Si": 3.34, "O": -1.69}, "mean_basin_volumes_Å3": {"Ca": 13.6, "Al": 3.5, "Si": 2.8, "O": 18.2}}, "ground_state": {"method": "r²SCAN", "program": "our DFT code", "energy_above_hull_meV_per_atom": 83, "magnetic_order": "none"}, "notes_on_the_results": {"notes": ["The basins leave out 7% of the cell, where the density is under 0.001 electrons per bohr³."]}, "run_times": {"this_property": ["Our DFT code, r²SCAN single point with Bader charges (32 atoms, 96 k-points): 31 s on 16 vCPUs (AMD EPYC)."]}}